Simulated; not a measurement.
{"formula": "HgH2SeBr2", "space_group": "Cmc2_1", "property": "band gap", "method": {"name": "HSE06, without phonons or spin–orbit coupling, but for the values that name the coupling", "program": "dft", "known_error": "In our tests on 150 semiconductors to which it gave 1 to 4 eV, HSE06 missed the measured gap by 0.3 eV on average, and was up to about 1 eV too narrow in ionic ones."}, "notes": ["The change that spin–orbit coupling makes to the gap is from HSE06 made self-consistent with it.", "Coordinates of k are in the reciprocal axes of the conventional cell."], "caution": "The crystal's structure or ground state is in some doubt; see the notes after the results.", "structure": {"cell": {"a": 10.86, "b": 7.44, "c": 6.611}, "sites": [["Hg", "4a", 0, 0.1252, 0], ["H", "8b", 0.097, 0.3052, 0.398], ["Se", "4a", 0, 0.3892, 0.2708], ["Br", "8b", 0.1686, 0.1223, 0.6934]], "relaxed_in": "r²SCAN+rVV10", "starting_structure": "a calculated one from the Alexandria database"}, "values": {"band_gap_eV": 2.9, "gap_type": "indirect", "valence_top_at": "zone-boundary point k = (1, 0, 0)", "conduction_bottom_at": "Γ", "least_direct_gap_eV": 3.1, "least_direct_gap_at": "Γ", "band_gap_with_spin_orbit_eV": 2.85, "least_direct_gap_with_spin_orbit_eV": 2.98}, "ground_state": {"method": "r²SCAN+rVV10", "program": "dft", "energy_above_hull_meV_per_atom": 28, "band_gap_eV": 2.25, "band_gap_with_spin_orbit_eV": 2.2, "magnetic_order": "none"}, "notes_on_the_results": {"notes": ["The remaining notes are on the crystal's structure and ground state.", "The crystal's relaxation moved far from the starting structure."]}, "run_times": {"this_property": ["HSE06 single point with band energies, 2 runs (12 atoms): 17 s (3×3×3 k-mesh, bands at 1 k-point) and 64 s (48 k-points, bands at 5 k-points) on 16 vCPUs (Intel Xeon).", "HSE06+SOC single point with band energies (12 atoms, 3×3×3 k-mesh, bands at 1 k-point): 2.1 min on 16 vCPUs (Intel Xeon).", "Together these used 55 vCPU-minutes."]}}